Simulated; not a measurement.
{"formula": "LiCuO", "space_group": "I4/mmm", "property": "point defect", "of": {"defect": "Mn on Li's site"}, "method": {"name": "HSE06 supercell at one k-point, with the atoms held where r²SCAN left them after a search in PBEsol, and corrected for its size", "program": "VASP 6.6.1, with our DFT code for the band gap and the permittivities, and pydefect 0.10.1 for the correction", "known_error": "Twelve levels of V to Ni in five semiconductors, none an oxide or halide, lay 0.2 eV too near the valence band on average and up to 0.75."}, "notes": ["Charges from +4 to −2 were calculated, in a supercell of 96 atoms whose images lie 11.4 Å apart. There, at one mean-value k-point, away from Γ, VASP relaxed 43 defect structures with PBEsol, and then, with r²SCAN, the best at each charge that the defect held. A relaxation stops, often at its first step in the second functional, once it is predicted to gain under 4 meV more in the first or 8 meV in the second, and that gain is counted. One that runs out of steps may have up to 50 meV left. The size correction (after Kumagai and Oba) uses a static permittivity of 6.4 to 8.6 by axis.", "VASP then ran HSE06 on four of the defect's structures and on the perfect cell, with the atoms held. Those are the states that were stable in r²SCAN or might become so, with any other spin that lay lowest in PBEsol but that neither of the two could hold, and the hybrid hasn't tested any other charge. The valence-band top is the perfect cell's highest level, moved by r²SCAN's step from its k-point to the true top, and the gap of 2.3 eV is HSE06's by our DFT code.", "Where Mn has a partly filled d or f shell, its levels are less sure, since its structures and spins come from semilocal functionals, and a hybrid too can misplace such a shell.", "Only the nearest neighbours are listed, so longer bonds may be left out.", "The remaining notes are on the crystal's structure and ground state.", "r²SCAN puts Cu's and Ag's filled d levels too high, so such a compound's gap is typically 0.8 to 1.5 eV too narrow, and can close."], "values": {"host_band_gap_eV": 2.29, "stable_charges": [1, 0], "transition_levels": [{"charges": "+1/0", "above_valence_band_eV": 1.83, "below_conduction_band_eV": 0.46}]}, "structure": {"cell": {"a": 8.394, "c": 3.824}, "sites": [["Li", "8i", 0.3518, 0, 0], ["Cu", "8h", 0.3412, 0.3412, 0], ["O", "8j", 0.1904, 0.5, 0]], "relaxed_in": "r²SCAN", "starting_structure": "a measured one from the Crystallography Open Database"}, "ground_state": {"method": "r²SCAN", "program": "our DFT code", "energy_above_hull_meV_per_atom": 0, "magnetic_order": "none"}, "notes_on_the_results": {"notes": ["As the Fermi level rises through the gap, the defect's charge goes from +1 to 0. (+1/0) lies 1.83 eV above the valence-band top and 0.46 eV below the conduction-band bottom. No negative state was found to be stable in the gap.", "Counting from the valence-band top, the study from r²SCAN's energies, in the same gap, has (+1/0) at 1.73 eV.", "At a charge of +1, with five unpaired electrons and 92% of the atoms' spin on one Mn, it has 4 O at 1.98 to 2.14 Å, where Li had 4 O at 1.94 to 2.03 Å, and lies 0.3 Å off the site. At a charge of 0, with four unpaired electrons and 95% of the atoms' spin on one Mn, it has 4 O at 1.97 to 2.23 Å, where Li had 4 O at 1.94 to 2.03 Å, and lies 0.3 Å off the site.", "In HSE06 some of the charge is in a band at a charge of −2, so that state is left out."]}, "run_times": {"this_property": ["Our DFT code, r²SCAN single point (12 atoms, 81 k-points): 9 s on 4 vCPUs (AMD EPYC).", "Our DFT code, HSE06 single point with band energies (12 atoms, 192 k-points, bands at 2 k-points): 51 s on 16 vCPUs (AMD EPYC).", "Our DFT code, r²SCAN single point with band energies (12 atoms, 192 k-points, bands at 4 k-points): 8 s on 4 vCPUs (AMD EPYC).", "Our DFT code, r²SCAN DFPT Γ-point phonons, permittivity and Born charges with their ground state (12 atoms, 160 k-points, further k-points of its own for the field's response): 24 s on 16 vCPUs (AMD EPYC).", "pydefect, finite-size charge corrections, 44 runs: 2 to 4 s each on 4 vCPUs, summing to 2.0 min.", "Its runs, timed or not, include those on the perfect crystal, and the semilocal search for the defect's structures."]}}